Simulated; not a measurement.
{"material": "amorphous Bi₆₃Pb₃₇ oxide", "nominal_atomic_percent": {"Bi": 27.21, "O": 56.8, "Pb": 15.98}, "how_its_cells_were_made": "The learned potential PET-MAD-S 1.6 cooled 6 melts of about 100 atoms (starting temperature 3700 to 4500 K) at 81 to 98 K/ps, with its pressure corrected to DFT's, to 45% of their starting temperature, and then to 300 K in a few ps. VASP, in r²SCAN+rVV10 without spin, then relaxed each glass's atoms and volume at 0 K. Springs kept the hot anions from pairing. So fast a quench leaves more disorder than a real glass has, and the composition may really crystallise or unmix.", "cell": "Number 1 of 6. One cell's values scatter about the glass's.", "atoms_in_the_cell": {"Bi": 28, "O": 58, "Pb": 16}, "structure": {"method": "A learned potential's quench, last relaxed in r²SCAN+rVV10 by our DFT code.", "cubic_cell_side_angstrom": 12.574, "positions_angstrom": {"Bi": [[11.96, 1.03, 3.69], [10.76, 4.03, 2.08], [0.36, 6.78, 1.46], [2.67, 7.77, 5.36], [5.57, 0.37, 2.07], [6.48, 11.94, 5.24], [3.25, 11.31, 4.38], [8.91, 8.66, 5.59], [8.28, 5.59, 7.25], [8.94, 3.04, 10.04], [5.24, 6.65, 9.28], [2.71, 4.66, 10.82], [7.26, 12.0, 10.03], [8.91, 7.28, 2.17], [12.27, 5.19, 8.25], [7.22, 4.0, 0.64], [8.7, 10.6, 2.81], [11.42, 12.09, 10.0], [12.28, 10.14, 3.65], [3.02, 9.28, 1.19], [2.07, 2.81, 1.64], [11.09, 9.66, 0.28], [3.41, 0.49, 8.58], [3.96, 4.27, 7.35], [2.43, 9.72, 8.75], [11.9, 8.66, 7.29], [8.14, 2.38, 3.9], [9.5, 0.8, 0.61]], "O": [[10.25, 9.16, 3.42], [5.68, 5.43, 7.44], [8.4, 10.72, 5.29], [11.41, 0.71, 5.73], [0.58, 4.2, 1.94], [5.32, 1.19, 4.0], [9.7, 9.4, 7.6], [4.93, 0.11, 9.96], [12.14, 7.04, 9.13], [7.46, 6.48, 0.77], [3.71, 3.03, 9.89], [11.39, 4.14, 9.8], [10.24, 2.6, 4.08], [9.2, 1.99, 8.15], [3.13, 3.93, 0.28], [4.31, 8.38, 8.47], [6.55, 11.44, 3.2], [8.37, 3.79, 6.17], [7.68, 8.78, 3.6], [8.17, 0.82, 5.49], [2.45, 7.15, 0.91], [7.37, 12.32, 7.99], [11.03, 2.02, 1.45], [8.55, 4.09, 2.22], [11.24, 8.75, 11.03], [1.65, 8.67, 6.99], [8.1, 4.84, 9.15], [0.02, 10.16, 8.55], [3.5, 11.17, 7.6], [6.95, 8.19, 6.3], [8.42, 9.11, 1.06], [4.37, 5.87, 11.33], [12.32, 11.35, 11.74], [0.42, 8.89, 0.82], [4.95, 8.34, 1.09], [11.84, 10.3, 5.73], [8.14, 2.17, 12.4], [0.97, 12.02, 4.28], [10.51, 5.52, 7.19], [10.52, 4.22, 12.54], [4.97, 9.98, 4.95], [10.63, 7.39, 0.87], [9.53, 11.16, 10.26], [6.96, 9.97, 9.65], [2.88, 5.34, 5.94], [6.95, 2.19, 9.76], [3.75, 11.76, 2.35], [11.05, 11.86, 3.0], [0.12, 6.19, 11.99], [1.11, 6.83, 4.33], [8.24, 0.9, 2.39], [2.82, 10.04, 11.8], [1.91, 12.24, 9.73], [3.38, 5.67, 8.84], [2.93, 3.64, 3.36], [5.8, 3.05, 1.93], [10.7, 1.31, 11.08], [2.25, 9.5, 4.05]], "Pb": [[4.35, 6.0, 1.08], [9.09, 8.98, 9.69], [1.19, 4.65, 4.64], [12.12, 2.98, 11.61], [5.76, 8.06, 4.32], [10.47, 6.21, 11.34], [1.94, 12.02, 11.94], [0.79, 8.02, 10.87], [10.51, 2.97, 6.48], [5.81, 9.84, 7.59], [5.25, 2.03, 11.16], [7.04, 2.04, 7.43], [0.48, 12.01, 6.54], [5.06, 3.48, 3.95], [9.53, 12.04, 6.92], [6.71, 8.34, 12.33]]}}, "density": {"method": "The volume that VASP's r²SCAN+rVV10 gave after the learned potential's quench.", "known_error": "It was 4% from the measured density (root mean square) in 45 oxide glasses and dense films.", "g_per_cm3": 8.43}, "thermal_conductivity": {"method": "Calculated by the harmonic theory of Allen and Feldman, in r²SCAN+rVV10 without spin, by our plane-wave PAW DFT code. That relaxed the cell's atoms again at its volume, to 0.003 eV/Å, and found its force constants by perturbation theory, at 500 eV and Γ. They were interpolated to 4×4×4 wavevectors, with the long-ranged forces of the Born charges. A mode's diffusivity sums its couplings to the others by the heat flux, and we gave that sum's delta function a Gaussian's standard deviation of 0.6 meV, which is four spacings of the lower half of the modes. The modes have Bose–Einstein statistics, and the structure is frozen at every temperature. Anharmonicity, the long free paths of sound waves, any electrons' heat and a film's interfaces are left out.", "known_error": "It usually reads low, and it failed its check on films. For about 55 bulk oxide glasses at room temperature, it gave a median 0.8 of the measured value, and 0.65 to 1.1 for eight in ten. About a quarter of those were measured as diffusivities, which we multiplied by our own heat capacities. For 19 oxide and nitride films the median was 0.8 too, but that range was 0.5 to 1.6, and it predicted the changes between one laboratory's films no better than assuming none. In–Zn and In–Ga–Zn oxides read 0.45 to 0.75, and no oxide of Hf or Zr could be checked. Other temperatures are nearly unchecked, and the cold values can be much lower still, as Si₃N₄'s was at 100 K.", "at_300_k_w_per_m_k": 0.38, "along_x_y_and_z_at_300_k_w_per_m_k": [0.417, 0.354, 0.37], "by_temperature_w_per_m_k": {"100 K": 0.225, "150 K": 0.286, "200 K": 0.33, "250 K": 0.36, "300 K": 0.38, "400 K": 0.405, "500 K": 0.417, "600 K": 0.425}}, "dielectric_response": {"method": "Perturbation theory in r²SCAN+rVV10 by our DFT code, on a shifted 2×2×2 mesh, with the ions' part from the harmonic modes at Γ. One soft mode can dominate that part in a cell.", "known_error": "These weren't themselves checked against measurements. In 356 oxide cells both constants were a median 2% above those of a method in VASP, whose static constant erred by about 25% against measured oxides. That one was 1.6 to 1.8 times too high for five of nine films with much La or Zr, and only 0.4 to 0.6 of the four highest measured constants, those of Nb₂O₅, SrTa₂O₆, LaLuO₃ and a bismuth borate.", "electronic_dielectric_constant": 5.38, "static_dielectric_constant": 24.0, "mean_born_charges_e": {"Bi": 3.75, "O": -2.59, "Pb": 2.83}}, "run_times": ["r²SCAN+rVV10 relaxation, perturbation theory with a field and Allen–Feldman sums in our DFT code (102 atoms): 1,237 s on 16 vCPUs (AMD EPYC)."]}